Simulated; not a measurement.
{"series": "On chlorinated monoclinic HfO₂(-111), with 9.2 Cl per nm², one Hf atom takes 2 of an anionic ligand in exchange for the surface's halide", "what_changes": "the ligand", "about": "These values are gathered from the members' own records, and the series may have further members that aren't given here. A pair of members is compared in the methods that have both. The methods disagree on it if two put it in opposite orders, each by more than any stated margin, and it's otherwise too close to tell if one is within that margin. Signs are counted likewise. A percentage is null where the mean size is within the margin. Agreement between methods doesn't show that they're right.", "quantities": [{"quantity": "the energy to take up the last ligand from its acid, in eV", "methods_and_checks": ["A model of a step in thermal atomic layer etching. Materials and reagents are varied systematically, so this pair needn't be a known or workable etch. Each value is the energy of its equation's right side less the left, so a large positive one is a very unfavourable step. What isn't in square brackets is a gas. Each gas is the one written molecule, though some would condense or form dimers, as those of Al and Ga do strongly. Plane-wave PAW DFT, with no zero-point terms. Learned potentials proposed the structures, r²SCAN+rVV10 converged them, and any other method is a single point on those. RPBE has no dispersion term, so can put a state that dispersion binds, as it does a large adsorbed molecule, far too high. This sort missed our check against the temperatures at which chlorosilanes and TiCl₄ begin to etch fluoride powders, which tests only an order. Over 17 cases, the energy of an atom's whole removal from one flat face in r²SCAN+rVV10 put 28 of 38 like pairs (74%) in the measured order, where the mark was 75% and chance gives 50%. Those cases rest on seven slabs, and no other ligand or sort of surface was tested. With two or more ligands on the atom, one search alone can miss a far lower form. "], "members": [{"member": "Br", "note": "[Hf with 1 Br] + HBr → [Hf with 2 Br] + HCl. It starts from a rebuilt surface, 0.76 eV below the prepared one in r²SCAN+rVV10, in which the Hf atom has already come out onto the surface, 3.2 Å from its site, and has 5 Cl and 1 O as neighbours. Some O and Cl have also changed sites. Its own record lists a doubt.", "r²SCAN+rVV10": 0.01, "HSE06-D3(BJ)": -0.04, "rev-vdW-DF2": 0.02, "RPBE": 0.04, "ωB97M-V": 0.0}, {"member": "CF₃COO", "note": "[Hf with 1 CF₃COO] + CF₃COOH → [Hf with 2 CF₃COO] + HCl. It starts from a rebuilt surface, 0.76 eV below the prepared one in r²SCAN+rVV10, in which the Hf atom has already come out onto the surface, 3.2 Å from its site, and has 5 Cl and 1 O as neighbours. Some O and Cl have also changed sites. With 1 CF₃COO, 1 of the surface's own O has changed site. That state's energy includes this, on which the methods can differ much. With 1 CF₃COO, the Hf atom has moved 3.6 Å from its place in the rebuilt surface. With 2 CF₃COO, 1 of the surface's own O has changed site. That state's energy includes this, on which the methods can differ much. With 2 CF₃COO, the Hf atom has moved 4.0 Å from its place in the rebuilt surface. Its own record lists a doubt.", "r²SCAN+rVV10": -0.51, "HSE06-D3(BJ)": -0.24, "rev-vdW-DF2": -0.38, "ωB97M-V": -0.55}, {"member": "CH₃", "note": "[Hf with 1 CH₃] + CH₄ → [Hf with 2 CH₃] + HCl. It starts from a rebuilt surface, 0.76 eV below the prepared one in r²SCAN+rVV10, in which the Hf atom has already come out onto the surface, 3.2 Å from its site, and has 5 Cl and 1 O as neighbours. Some O and Cl have also changed sites. With 2 CH₃, a form with a ligand on a neighbouring atom may lie lower. Its own record lists a doubt.", "r²SCAN+rVV10": 2.21, "HSE06-D3(BJ)": 2.18, "rev-vdW-DF2": 2.14, "RPBE": 2.12, "ωB97M-V": 2.14}, {"member": "CH₃COO", "note": "[Hf with 1 CH₃COO] + CH₃COOH → [Hf with 2 CH₃COO] + HCl. It starts from a rebuilt surface, 0.76 eV below the prepared one in r²SCAN+rVV10, in which the Hf atom has already come out onto the surface, 3.2 Å from its site, and has 5 Cl and 1 O as neighbours. Some O and Cl have also changed sites. With 1 CH₃COO, 1 of the surface's own O has changed site. That state's energy includes this, on which the methods can differ much. With 1 CH₃COO, the Hf atom has moved 3.6 Å from its place in the rebuilt surface. With 2 CH₃COO, 1 of the surface's own O has changed site. That state's energy includes this, on which the methods can differ much. With 2 CH₃COO, the Hf atom has moved 4.1 Å from its place in the rebuilt surface. Its own record lists a doubt.", "r²SCAN+rVV10": -0.61, "HSE06-D3(BJ)": -0.57, "rev-vdW-DF2": -0.6, "RPBE": -0.33, "ωB97M-V": -0.61}, {"member": "C₂H₅", "note": "[Hf with 1 C₂H₅] + C₂H₆ → [Hf with 2 C₂H₅] + HCl. It starts from a rebuilt surface, 0.76 eV below the prepared one in r²SCAN+rVV10, in which the Hf atom has already come out onto the surface, 3.2 Å from its site, and has 5 Cl and 1 O as neighbours. Some O and Cl have also changed sites. With 2 C₂H₅, a form with a ligand on a neighbouring atom may lie lower. Its own record lists a doubt.", "r²SCAN+rVV10": 2.32, "HSE06-D3(BJ)": 2.28, "rev-vdW-DF2": 2.24, "RPBE": 2.39, "ωB97M-V": 2.26}, {"member": "H", "note": "[Hf with 1 H] + H₂ → [Hf with 2 H] + HCl. It starts from a rebuilt surface, 0.76 eV below the prepared one in r²SCAN+rVV10, in which the Hf atom has already come out onto the surface, 3.2 Å from its site, and has 5 Cl and 1 O as neighbours. Some O and Cl have also changed sites. With 1 H, 1 H lies under the surface, and no way there was calculated. So that state's energy isn't that of binding on top. With 1 H, 2 of the surface's own O have changed site. That state's energy includes this, on which the methods can differ much. With 1 H, the Hf atom has sunk back towards the slab, which undoes part of the rebuilding. With 2 H, a form with a ligand on a neighbouring atom may lie lower. With 2 H, 1 H lies under the surface, and no way there was calculated. So that state's energy isn't that of binding on top. With 2 H, 1 of the surface's own O has changed site. That state's energy includes this, on which the methods can differ much. With 2 H, the Hf atom has sunk back towards the slab, which undoes part of the rebuilding. Its own record lists a doubt.", "r²SCAN+rVV10": 1.31, "HSE06-D3(BJ)": 1.25, "rev-vdW-DF2": 1.15, "ωB97M-V": 1.27}, {"member": "HCOO", "note": "[Hf with 1 HCOO] + HCOOH → [Hf with 2 HCOO] + HCl. It starts from a rebuilt surface, 0.76 eV below the prepared one in r²SCAN+rVV10, in which the Hf atom has already come out onto the surface, 3.2 Å from its site, and has 5 Cl and 1 O as neighbours. Some O and Cl have also changed sites. With 1 HCOO, 1 of the surface's own O has changed site. That state's energy includes this, on which the methods can differ much. With 1 HCOO, the Hf atom has moved 3.9 Å from its place in the rebuilt surface. With 2 HCOO, 1 of the surface's own O has changed site. That state's energy includes this, on which the methods can differ much. With 2 HCOO, the Hf atom has moved 4.1 Å from its place in the rebuilt surface. Its own record lists a doubt.", "r²SCAN+rVV10": -0.67, "rev-vdW-DF2": -0.57, "RPBE": -0.37, "ωB97M-V": -0.66}, {"member": "I", "note": "[Hf with 1 I] + HI → [Hf with 2 I] + HCl. It starts from a rebuilt surface, 0.76 eV below the prepared one in r²SCAN+rVV10, in which the Hf atom has already come out onto the surface, 3.2 Å from its site, and has 5 Cl and 1 O as neighbours. Some O and Cl have also changed sites. Its own record lists a doubt.", "r²SCAN+rVV10": 0.21, "HSE06-D3(BJ)": 0.02}, {"member": "Me₂amd", "note": "[Hf with 1 Me₂amd] + H(Me₂amd) → [Hf with 2 Me₂amd] + HCl. It starts from a rebuilt surface, 0.76 eV below the prepared one in r²SCAN+rVV10, in which the Hf atom has already come out onto the surface, 3.2 Å from its site, and has 5 Cl and 1 O as neighbours. Some O and Cl have also changed sites. With 2 Me₂amd, 1 of the surface's own Cl has gone to a new site, and that state's energy includes this, on which the methods can differ much. Me₂amd is N,N'-dimethylacetamidinate. Its own record lists a doubt.", "r²SCAN+rVV10": 0.37, "HSE06-D3(BJ)": 0.39, "rev-vdW-DF2": 0.43, "RPBE": 1.57, "ωB97M-V": 0.21}, {"member": "NH₂", "note": "No reliable value was found."}, {"member": "NMe₂", "note": "[Hf with 1 NMe₂] + HNMe₂ → [Hf with 2 NMe₂] + HCl. It starts from a rebuilt surface, 0.76 eV below the prepared one in r²SCAN+rVV10, in which the Hf atom has already come out onto the surface, 3.2 Å from its site, and has 5 Cl and 1 O as neighbours. Some O and Cl have also changed sites. NMe₂ is dimethylamide. Its own record lists a doubt.", "r²SCAN+rVV10": 0.92, "HSE06-D3(BJ)": 0.95, "rev-vdW-DF2": 0.87, "RPBE": 1.28, "ωB97M-V": 0.91}, {"member": "OCH₃", "note": "[Hf with 1 OCH₃] + CH₃OH → [Hf with 2 OCH₃] + HCl. It starts from a rebuilt surface, 0.76 eV below the prepared one in r²SCAN+rVV10, in which the Hf atom has already come out onto the surface, 3.2 Å from its site, and has 5 Cl and 1 O as neighbours. Some O and Cl have also changed sites. With 2 OCH₃, 1 of the surface's own O has changed site. That state's energy includes this, on which the methods can differ much. With 2 OCH₃, the Hf atom has moved 4.6 Å from its place in the rebuilt surface. Its own record lists a doubt.", "r²SCAN+rVV10": -0.17, "HSE06-D3(BJ)": 0.01, "rev-vdW-DF2": -0.12, "RPBE": 0.29, "ωB97M-V": -0.12}, {"member": "OH", "note": "[Hf with 1 OH] + H₂O → [Hf with 2 OH] + HCl. It starts from a rebuilt surface, 0.76 eV below the prepared one in r²SCAN+rVV10, in which the Hf atom has already come out onto the surface, 3.2 Å from its site, and has 5 Cl and 1 O as neighbours. Some O and Cl have also changed sites. With 1 OH, 2 of the surface's own O have changed site. That state's energy includes this, on which the methods can differ much. With 1 OH, the Hf atom has sunk back towards the slab, which undoes part of the rebuilding. With 2 OH, 1 OH lies under the surface, and no way there was calculated. So that state's energy isn't that of binding on top. With 2 OH, 1 of the surface's own O has changed site. That state's energy includes this, on which the methods can differ much. With 2 OH, the Hf atom has sunk back towards the slab, which undoes part of the rebuilding. By a learned potential, the surface with 1 OH on its Hf atom and 1 Cl fewer is metastable by about 0.6 eV. Its own record lists a doubt.", "r²SCAN+rVV10": -0.3, "HSE06-D3(BJ)": -0.1, "rev-vdW-DF2": -0.28}, {"member": "OiPr", "note": "[Hf with 1 OiPr] + iPrOH → [Hf with 2 OiPr] + HCl. It starts from a rebuilt surface, 0.76 eV below the prepared one in r²SCAN+rVV10, in which the Hf atom has already come out onto the surface, 3.2 Å from its site, and has 5 Cl and 1 O as neighbours. Some O and Cl have also changed sites. OiPr is isopropoxide. Its own record lists a doubt.", "r²SCAN+rVV10": -0.11, "HSE06-D3(BJ)": -0.05, "rev-vdW-DF2": -0.07, "RPBE": 0.65, "ωB97M-V": -0.21}, {"member": "SCH₃", "note": "[Hf with 1 SCH₃] + CH₃SH → [Hf with 2 SCH₃] + HCl. It starts from a rebuilt surface, 0.76 eV below the prepared one in r²SCAN+rVV10, in which the Hf atom has already come out onto the surface, 3.2 Å from its site, and has 5 Cl and 1 O as neighbours. Some O and Cl have also changed sites. With 2 SCH₃, 1 of the surface's own O has changed site. That state's energy includes this, on which the methods can differ much. With 2 SCH₃, the Hf atom has moved 3.3 Å from its place in the rebuilt surface. Its own record lists a doubt.", "r²SCAN+rVV10": 0.44, "HSE06-D3(BJ)": 0.3, "RPBE": 1.32, "ωB97M-V": 0.38}, {"member": "acac", "note": "[Hf with 1 acac] + Hacac → [Hf with 2 acac] + HCl. It starts from a rebuilt surface, 0.76 eV below the prepared one in r²SCAN+rVV10, in which the Hf atom has already come out onto the surface, 3.2 Å from its site, and has 5 Cl and 1 O as neighbours. Some O and Cl have also changed sites. With 2 acac, 1 of the surface's own O has changed site. That state's energy includes this, on which the methods can differ much. With 2 acac, the Hf atom has moved 2.2 Å from its place in the rebuilt surface. acac is acetylacetonate. Its own record lists a doubt.", "r²SCAN+rVV10": -0.21, "rev-vdW-DF2": -0.1, "RPBE": 1.0, "ωB97M-V": -0.35}, {"member": "acnac", "note": "[Hf with 1 acnac] + Hacnac → [Hf with 2 acnac] + HCl. It starts from a rebuilt surface, 0.76 eV below the prepared one in r²SCAN+rVV10, in which the Hf atom has already come out onto the surface, 3.2 Å from its site, and has 5 Cl and 1 O as neighbours. Some O and Cl have also changed sites. With 2 acnac, 1 of the surface's own O has changed site. That state's energy includes this, on which the methods can differ much. With 2 acnac, the Hf atom has moved 3.0 Å from its place in the rebuilt surface. acnac is 4-iminopent-2-en-2-olate. Its own record lists a doubt.", "HSE06-D3(BJ)": -0.28, "rev-vdW-DF2": -0.09, "RPBE": 1.34, "ωB97M-V": -0.39}, {"member": "dmae", "note": "[Hf with 1 dmae] + Hdmae → [Hf with 2 dmae] + HCl. It starts from a rebuilt surface, 0.76 eV below the prepared one in r²SCAN+rVV10, in which the Hf atom has already come out onto the surface, 3.2 Å from its site, and has 5 Cl and 1 O as neighbours. Some O and Cl have also changed sites. dmae is 2-dimethylaminoethoxide. Its own record lists a doubt.", "HSE06-D3(BJ)": -0.18, "rev-vdW-DF2": -0.24, "ωB97M-V": -0.3}, {"member": "hfac", "note": "[Hf with 1 hfac] + Hhfac → [Hf with 2 hfac] + HCl. It starts from a rebuilt surface, 0.76 eV below the prepared one in r²SCAN+rVV10, in which the Hf atom has already come out onto the surface, 3.2 Å from its site, and has 5 Cl and 1 O as neighbours. Some O and Cl have also changed sites. hfac is hexafluoroacetylacetonate. Its own record lists a doubt.", "r²SCAN+rVV10": -0.29, "HSE06-D3(BJ)": -0.1, "RPBE": 0.76, "ωB97M-V": -0.36}, {"member": "tfac", "note": "[Hf with 1 tfac] + Htfac → [Hf with 2 tfac] + HCl. It starts from a rebuilt surface, 0.76 eV below the prepared one in r²SCAN+rVV10, in which the Hf atom has already come out onto the surface, 3.2 Å from its site, and has 5 Cl and 1 O as neighbours. Some O and Cl have also changed sites. With 2 tfac, 1 of the surface's own O has changed site. That state's energy includes this, on which the methods can differ much. With 2 tfac, the Hf atom has moved 2.0 Å from its place in the rebuilt surface. tfac is trifluoroacetylacetonate. Its own record lists a doubt.", "HSE06-D3(BJ)": -0.17, "rev-vdW-DF2": -0.07, "RPBE": 1.2, "ωB97M-V": -0.41}]}, {"quantity": "the energy for the atom to leave with its ligands, in eV", "methods_and_checks": ["A model of a step in thermal atomic layer etching. Materials and reagents are varied systematically, so this pair needn't be a known or workable etch. Each value is the energy of its equation's right side less the left, so a large positive one is a very unfavourable step. What isn't in square brackets is a gas. Each gas is the one written molecule, though some would condense or form dimers, as those of Al and Ga do strongly. Plane-wave PAW DFT, with no zero-point terms. Learned potentials proposed the structures, r²SCAN+rVV10 converged them, and any other method is a single point on those. RPBE has no dispersion term, so can put a state that dispersion binds, as it does a large adsorbed molecule, far too high. This sort missed our check against the temperatures at which chlorosilanes and TiCl₄ begin to etch fluoride powders, which tests only an order. Over 17 cases, the energy of an atom's whole removal from one flat face in r²SCAN+rVV10 put 28 of 38 like pairs (74%) in the measured order, where the mark was 75% and chance gives 50%. Those cases rest on seven slabs, and no other ligand or sort of surface was tested. With two or more ligands on the atom, one search alone can miss a far lower form. "], "members": [{"member": "Br", "note": "[Hf with 2 Br] → [vacancy] + HfCl₂Br₂. It starts from a rebuilt surface, 0.76 eV below the prepared one in r²SCAN+rVV10, in which the Hf atom has already come out onto the surface, 3.2 Å from its site, and has 5 Cl and 1 O as neighbours. Some O and Cl have also changed sites. Around the vacancy, 1 of the surface's own O has changed site. That state's energy includes this, on which the methods can differ much. Its own record lists a doubt.", "r²SCAN+rVV10": 2.26, "HSE06-D3(BJ)": 2.59, "rev-vdW-DF2": 1.83, "RPBE": -0.07, "ωB97M-V": 2.53}, {"member": "CF₃COO", "note": "[Hf with 2 CF₃COO] → [vacancy] + HfCl₂(CF₃COO)₂. It starts from a rebuilt surface, 0.76 eV below the prepared one in r²SCAN+rVV10, in which the Hf atom has already come out onto the surface, 3.2 Å from its site, and has 5 Cl and 1 O as neighbours. Some O and Cl have also changed sites. With 2 CF₃COO, 1 of the surface's own O has changed site. That state's energy includes this, on which the methods can differ much. With 2 CF₃COO, the Hf atom has moved 4.0 Å from its place in the rebuilt surface. Around the vacancy, 1 of the surface's own O has changed site. That state's energy includes this, on which the methods can differ much. Its own record lists a doubt.", "r²SCAN+rVV10": 3.38, "HSE06-D3(BJ)": 3.27, "rev-vdW-DF2": 2.7, "RPBE": -0.4, "ωB97M-V": 3.65}, {"member": "CH₃", "note": "[Hf with 2 CH₃] → [vacancy] + HfCl₂(CH₃)₂. It starts from a rebuilt surface, 0.76 eV below the prepared one in r²SCAN+rVV10, in which the Hf atom has already come out onto the surface, 3.2 Å from its site, and has 5 Cl and 1 O as neighbours. Some O and Cl have also changed sites. With 2 CH₃, a form with a ligand on a neighbouring atom may lie lower. Around the vacancy, 1 of the surface's own O has changed site. That state's energy includes this, on which the methods can differ much. Its own record lists a doubt.", "r²SCAN+rVV10": 2.37, "HSE06-D3(BJ)": 2.58, "rev-vdW-DF2": 1.92, "RPBE": 0.08, "ωB97M-V": 2.61}, {"member": "CH₃COO", "note": "[Hf with 2 CH₃COO] → [vacancy] + HfCl₂(CH₃COO)₂. It starts from a rebuilt surface, 0.76 eV below the prepared one in r²SCAN+rVV10, in which the Hf atom has already come out onto the surface, 3.2 Å from its site, and has 5 Cl and 1 O as neighbours. Some O and Cl have also changed sites. With 2 CH₃COO, 1 of the surface's own O has changed site. That state's energy includes this, on which the methods can differ much. With 2 CH₃COO, the Hf atom has moved 4.1 Å from its place in the rebuilt surface. Around the vacancy, 1 of the surface's own O has changed site. That state's energy includes this, on which the methods can differ much. Its own record lists a doubt.", "r²SCAN+rVV10": 3.41, "HSE06-D3(BJ)": 3.64, "rev-vdW-DF2": 2.91, "ωB97M-V": 3.68}, {"member": "C₂H₅", "note": "[Hf with 2 C₂H₅] → [vacancy] + HfCl₂(C₂H₅)₂. It starts from a rebuilt surface, 0.76 eV below the prepared one in r²SCAN+rVV10, in which the Hf atom has already come out onto the surface, 3.2 Å from its site, and has 5 Cl and 1 O as neighbours. Some O and Cl have also changed sites. With 2 C₂H₅, a form with a ligand on a neighbouring atom may lie lower. Around the vacancy, 1 of the surface's own O has changed site. That state's energy includes this, on which the methods can differ much. Its own record lists a doubt.", "r²SCAN+rVV10": 2.38, "HSE06-D3(BJ)": 2.61, "rev-vdW-DF2": 1.93, "RPBE": -0.07, "ωB97M-V": 2.64}, {"member": "H", "note": "[Hf with 2 H] → [vacancy] + HfH₂Cl₂. It starts from a rebuilt surface, 0.76 eV below the prepared one in r²SCAN+rVV10, in which the Hf atom has already come out onto the surface, 3.2 Å from its site, and has 5 Cl and 1 O as neighbours. Some O and Cl have also changed sites. With 2 H, a form with a ligand on a neighbouring atom may lie lower. With 2 H, 1 H lies under the surface, and no way there was calculated. So that state's energy isn't that of binding on top. With 2 H, 1 of the surface's own O has changed site. That state's energy includes this, on which the methods can differ much. With 2 H, the Hf atom has sunk back towards the slab, which undoes part of the rebuilding. Around the vacancy, 1 of the surface's own O has changed site. That state's energy includes this, on which the methods can differ much. Its own record lists a doubt.", "r²SCAN+rVV10": 4.25, "HSE06-D3(BJ)": 4.48, "rev-vdW-DF2": 3.65, "ωB97M-V": 4.3}, {"member": "HCOO", "note": "[Hf with 2 HCOO] → [vacancy] + HfCl₂(HCOO)₂. It starts from a rebuilt surface, 0.76 eV below the prepared one in r²SCAN+rVV10, in which the Hf atom has already come out onto the surface, 3.2 Å from its site, and has 5 Cl and 1 O as neighbours. Some O and Cl have also changed sites. With 2 HCOO, 1 of the surface's own O has changed site. That state's energy includes this, on which the methods can differ much. With 2 HCOO, the Hf atom has moved 4.1 Å from its place in the rebuilt surface. Around the vacancy, 1 of the surface's own O has changed site. That state's energy includes this, on which the methods can differ much. Its own record lists a doubt.", "r²SCAN+rVV10": 3.59, "HSE06-D3(BJ)": 3.76, "rev-vdW-DF2": 3.07, "RPBE": 0.8, "ωB97M-V": 3.81}, {"member": "I", "note": "[Hf with 2 I] → [vacancy] + HfCl₂I₂. It starts from a rebuilt surface, 0.76 eV below the prepared one in r²SCAN+rVV10, in which the Hf atom has already come out onto the surface, 3.2 Å from its site, and has 5 Cl and 1 O as neighbours. Some O and Cl have also changed sites. Around the vacancy, 1 of the surface's own O has changed site. That state's energy includes this, on which the methods can differ much. Its own record lists a doubt.", "r²SCAN+rVV10": 2.2, "HSE06-D3(BJ)": 2.66, "rev-vdW-DF2": 1.78, "ωB97M-V": 2.52}, {"member": "Me₂amd", "note": "[Hf with 2 Me₂amd] → [vacancy] + HfCl₂(Me₂amd)₂. It starts from a rebuilt surface, 0.76 eV below the prepared one in r²SCAN+rVV10, in which the Hf atom has already come out onto the surface, 3.2 Å from its site, and has 5 Cl and 1 O as neighbours. Some O and Cl have also changed sites. With 2 Me₂amd, 1 of the surface's own Cl has gone to a new site, and that state's energy includes this, on which the methods can differ much. Around the vacancy, 1 of the surface's own O has changed site. That state's energy includes this, on which the methods can differ much. Its own record lists a doubt.", "r²SCAN+rVV10": 2.32, "HSE06-D3(BJ)": 2.55, "rev-vdW-DF2": 1.85, "RPBE": -1.24, "ωB97M-V": 2.71}, {"member": "NH₂", "note": "No reliable value was found."}, {"member": "NMe₂", "note": "[Hf with 2 NMe₂] → [vacancy] + HfCl₂(NMe₂)₂. It starts from a rebuilt surface, 0.76 eV below the prepared one in r²SCAN+rVV10, in which the Hf atom has already come out onto the surface, 3.2 Å from its site, and has 5 Cl and 1 O as neighbours. Some O and Cl have also changed sites. Around the vacancy, 1 of the surface's own O has changed site. That state's energy includes this, on which the methods can differ much. Its own record lists a doubt.", "r²SCAN+rVV10": 2.37, "HSE06-D3(BJ)": 2.59, "rev-vdW-DF2": 1.92, "ωB97M-V": 2.65}, {"member": "OCH₃", "note": "[Hf with 2 OCH₃] → [vacancy] + HfCl₂(OCH₃)₂. It starts from a rebuilt surface, 0.76 eV below the prepared one in r²SCAN+rVV10, in which the Hf atom has already come out onto the surface, 3.2 Å from its site, and has 5 Cl and 1 O as neighbours. Some O and Cl have also changed sites. With 2 OCH₃, 1 of the surface's own O has changed site. That state's energy includes this, on which the methods can differ much. With 2 OCH₃, the Hf atom has moved 4.6 Å from its place in the rebuilt surface. Around the vacancy, 1 of the surface's own O has changed site. That state's energy includes this, on which the methods can differ much. Its own record lists a doubt.", "r²SCAN+rVV10": 2.93, "HSE06-D3(BJ)": 2.98, "rev-vdW-DF2": 2.39, "ωB97M-V": 3.08}, {"member": "OH", "note": "[Hf with 2 OH] → [vacancy] + HfCl₂(OH)₂. It starts from a rebuilt surface, 0.76 eV below the prepared one in r²SCAN+rVV10, in which the Hf atom has already come out onto the surface, 3.2 Å from its site, and has 5 Cl and 1 O as neighbours. Some O and Cl have also changed sites. With 2 OH, 1 OH lies under the surface, and no way there was calculated. So that state's energy isn't that of binding on top. With 2 OH, 1 of the surface's own O has changed site. That state's energy includes this, on which the methods can differ much. With 2 OH, the Hf atom has sunk back towards the slab, which undoes part of the rebuilding. Around the vacancy, 1 of the surface's own O has changed site. That state's energy includes this, on which the methods can differ much. By a learned potential, the surface with 2 OH on its Hf atom and 2 Cl fewer is metastable by about 0.2 eV. Its own record lists a doubt.", "r²SCAN+rVV10": 3.45, "HSE06-D3(BJ)": 3.52, "rev-vdW-DF2": 2.63, "ωB97M-V": 3.57}, {"member": "OiPr", "note": "[Hf with 2 OiPr] → [vacancy] + HfCl₂(OiPr)₂. It starts from a rebuilt surface, 0.76 eV below the prepared one in r²SCAN+rVV10, in which the Hf atom has already come out onto the surface, 3.2 Å from its site, and has 5 Cl and 1 O as neighbours. Some O and Cl have also changed sites. Around the vacancy, 1 of the surface's own O has changed site. That state's energy includes this, on which the methods can differ much. Its own record lists a doubt.", "r²SCAN+rVV10": 2.93, "HSE06-D3(BJ)": 3.09, "rev-vdW-DF2": 2.38, "ωB97M-V": 3.25}, {"member": "SCH₃", "note": "[Hf with 2 SCH₃] → [vacancy] + HfCl₂(SCH₃)₂. It starts from a rebuilt surface, 0.76 eV below the prepared one in r²SCAN+rVV10, in which the Hf atom has already come out onto the surface, 3.2 Å from its site, and has 5 Cl and 1 O as neighbours. Some O and Cl have also changed sites. With 2 SCH₃, 1 of the surface's own O has changed site. That state's energy includes this, on which the methods can differ much. With 2 SCH₃, the Hf atom has moved 3.3 Å from its place in the rebuilt surface. Around the vacancy, 1 of the surface's own O has changed site. That state's energy includes this, on which the methods can differ much. Its own record lists a doubt.", "r²SCAN+rVV10": 2.98, "HSE06-D3(BJ)": 3.45, "rev-vdW-DF2": 2.51, "ωB97M-V": 3.3}, {"member": "acac", "note": "[Hf with 2 acac] → [vacancy] + HfCl₂(acac)₂. It starts from a rebuilt surface, 0.76 eV below the prepared one in r²SCAN+rVV10, in which the Hf atom has already come out onto the surface, 3.2 Å from its site, and has 5 Cl and 1 O as neighbours. Some O and Cl have also changed sites. With 2 acac, 1 of the surface's own O has changed site. That state's energy includes this, on which the methods can differ much. With 2 acac, the Hf atom has moved 2.2 Å from its place in the rebuilt surface. Around the vacancy, 1 of the surface's own O has changed site. That state's energy includes this, on which the methods can differ much. Its own record lists a doubt.", "r²SCAN+rVV10": 1.98, "HSE06-D3(BJ)": 2.32, "rev-vdW-DF2": 1.52, "RPBE": -1.36, "ωB97M-V": 2.32}, {"member": "acnac", "note": "[Hf with 2 acnac] → [vacancy] + HfCl₂(acnac)₂. It starts from a rebuilt surface, 0.76 eV below the prepared one in r²SCAN+rVV10, in which the Hf atom has already come out onto the surface, 3.2 Å from its site, and has 5 Cl and 1 O as neighbours. Some O and Cl have also changed sites. With 2 acnac, 1 of the surface's own O has changed site. That state's energy includes this, on which the methods can differ much. With 2 acnac, the Hf atom has moved 3.0 Å from its place in the rebuilt surface. Around the vacancy, 1 of the surface's own O has changed site. That state's energy includes this, on which the methods can differ much. Its own record lists a doubt.", "r²SCAN+rVV10": 2.32, "HSE06-D3(BJ)": 2.68, "rev-vdW-DF2": 1.82, "RPBE": -1.49, "ωB97M-V": 2.72}, {"member": "dmae", "note": "[Hf with 2 dmae] → [vacancy] + HfCl₂(dmae)₂. It starts from a rebuilt surface, 0.76 eV below the prepared one in r²SCAN+rVV10, in which the Hf atom has already come out onto the surface, 3.2 Å from its site, and has 5 Cl and 1 O as neighbours. Some O and Cl have also changed sites. Around the vacancy, 1 of the surface's own O has changed site. That state's energy includes this, on which the methods can differ much. Its own record lists a doubt.", "r²SCAN+rVV10": 2.58, "HSE06-D3(BJ)": 2.85, "rev-vdW-DF2": 2.16, "ωB97M-V": 2.89}, {"member": "hfac", "note": "[Hf with 2 hfac] → [vacancy] + HfCl₂(hfac)₂. It starts from a rebuilt surface, 0.76 eV below the prepared one in r²SCAN+rVV10, in which the Hf atom has already come out onto the surface, 3.2 Å from its site, and has 5 Cl and 1 O as neighbours. Some O and Cl have also changed sites. Around the vacancy, 1 of the surface's own O has changed site. That state's energy includes this, on which the methods can differ much. Its own record lists a doubt.", "r²SCAN+rVV10": 2.02, "HSE06-D3(BJ)": 2.13, "rev-vdW-DF2": 1.5, "RPBE": -1.17, "ωB97M-V": 2.33}, {"member": "tfac", "note": "[Hf with 2 tfac] → [vacancy] + HfCl₂(tfac)₂. It starts from a rebuilt surface, 0.76 eV below the prepared one in r²SCAN+rVV10, in which the Hf atom has already come out onto the surface, 3.2 Å from its site, and has 5 Cl and 1 O as neighbours. Some O and Cl have also changed sites. With 2 tfac, 1 of the surface's own O has changed site. That state's energy includes this, on which the methods can differ much. With 2 tfac, the Hf atom has moved 2.0 Å from its place in the rebuilt surface. Around the vacancy, 1 of the surface's own O has changed site. That state's energy includes this, on which the methods can differ much. Its own record lists a doubt.", "r²SCAN+rVV10": 2.0, "HSE06-D3(BJ)": 2.27, "rev-vdW-DF2": 1.49, "RPBE": -1.52, "ωB97M-V": 2.41}]}, {"quantity": "the energy of the whole removal from this site, in eV", "methods_and_checks": ["A model of a step in thermal atomic layer etching. Materials and reagents are varied systematically, so this pair needn't be a known or workable etch. Each value is the energy of its equation's right side less the left, so a large positive one is a very unfavourable step. What isn't in square brackets is a gas. Each gas is the one written molecule, though some would condense or form dimers, as those of Al and Ga do strongly. Plane-wave PAW DFT, with no zero-point terms. Learned potentials proposed the structures, r²SCAN+rVV10 converged them, and any other method is a single point on those. RPBE has no dispersion term, so can put a state that dispersion binds, as it does a large adsorbed molecule, far too high. This sort missed our check against the temperatures at which chlorosilanes and TiCl₄ begin to etch fluoride powders, which tests only an order. Over 17 cases, the energy of an atom's whole removal from one flat face in r²SCAN+rVV10 put 28 of 38 like pairs (74%) in the measured order, where the mark was 75% and chance gives 50%. Those cases rest on seven slabs, and no other ligand or sort of surface was tested. With two or more ligands on the atom, one search alone can miss a far lower form. "], "members": [{"member": "Br", "note": "[surface] + 2 HBr → [vacancy] + HfCl₂Br₂ + 2 HCl. It starts from a rebuilt surface, 0.76 eV below the prepared one in r²SCAN+rVV10, in which the Hf atom has already come out onto the surface, 3.2 Å from its site, and has 5 Cl and 1 O as neighbours. Some O and Cl have also changed sites. Around the vacancy, 1 of the surface's own O has changed site. That state's energy includes this, on which the methods can differ much. Its own record lists a doubt.", "r²SCAN+rVV10": 2.27, "HSE06-D3(BJ)": 2.49, "rev-vdW-DF2": 1.87, "RPBE": 0.04, "ωB97M-V": 2.52}, {"member": "CF₃COO", "note": "[surface] + 2 CF₃COOH → [vacancy] + HfCl₂(CF₃COO)₂ + 2 HCl. It starts from a rebuilt surface, 0.76 eV below the prepared one in r²SCAN+rVV10, in which the Hf atom has already come out onto the surface, 3.2 Å from its site, and has 5 Cl and 1 O as neighbours. Some O and Cl have also changed sites. Around the vacancy, 1 of the surface's own O has changed site. That state's energy includes this, on which the methods can differ much. Its own record lists a doubt.", "r²SCAN+rVV10": 2.34, "HSE06-D3(BJ)": 2.78, "rev-vdW-DF2": 2.01, "ωB97M-V": 2.53}, {"member": "CH₃", "note": "[surface] + 2 CH₄ → [vacancy] + HfCl₂(CH₃)₂ + 2 HCl. It starts from a rebuilt surface, 0.76 eV below the prepared one in r²SCAN+rVV10, in which the Hf atom has already come out onto the surface, 3.2 Å from its site, and has 5 Cl and 1 O as neighbours. Some O and Cl have also changed sites. Around the vacancy, 1 of the surface's own O has changed site. That state's energy includes this, on which the methods can differ much. Its own record lists a doubt.", "r²SCAN+rVV10": 6.59, "HSE06-D3(BJ)": 6.73, "rev-vdW-DF2": 6.02, "RPBE": 4.15, "ωB97M-V": 6.69}, {"member": "CH₃COO", "note": "[surface] + 2 CH₃COOH → [vacancy] + HfCl₂(CH₃COO)₂ + 2 HCl. It starts from a rebuilt surface, 0.76 eV below the prepared one in r²SCAN+rVV10, in which the Hf atom has already come out onto the surface, 3.2 Å from its site, and has 5 Cl and 1 O as neighbours. Some O and Cl have also changed sites. Around the vacancy, 1 of the surface's own O has changed site. That state's energy includes this, on which the methods can differ much. Its own record lists a doubt.", "r²SCAN+rVV10": 2.01, "HSE06-D3(BJ)": 2.44, "rev-vdW-DF2": 1.71, "ωB97M-V": 2.19}, {"member": "C₂H₅", "note": "[surface] + 2 C₂H₆ → [vacancy] + HfCl₂(C₂H₅)₂ + 2 HCl. It starts from a rebuilt surface, 0.76 eV below the prepared one in r²SCAN+rVV10, in which the Hf atom has already come out onto the surface, 3.2 Å from its site, and has 5 Cl and 1 O as neighbours. Some O and Cl have also changed sites. Around the vacancy, 1 of the surface's own O has changed site. That state's energy includes this, on which the methods can differ much. Its own record lists a doubt.", "r²SCAN+rVV10": 6.71, "HSE06-D3(BJ)": 6.86, "rev-vdW-DF2": 6.13, "RPBE": 4.4, "ωB97M-V": 6.84}, {"member": "H", "note": "[surface] + 2 H₂ → [vacancy] + HfH₂Cl₂ + 2 HCl. It starts from a rebuilt surface, 0.76 eV below the prepared one in r²SCAN+rVV10, in which the Hf atom has already come out onto the surface, 3.2 Å from its site, and has 5 Cl and 1 O as neighbours. Some O and Cl have also changed sites. Around the vacancy, 1 of the surface's own O has changed site. That state's energy includes this, on which the methods can differ much. Its own record lists a doubt.", "r²SCAN+rVV10": 6.51, "HSE06-D3(BJ)": 6.5, "rev-vdW-DF2": 5.94, "RPBE": 3.84, "ωB97M-V": 6.43}, {"member": "HCOO", "note": "[surface] + 2 HCOOH → [vacancy] + HfCl₂(HCOO)₂ + 2 HCl. It starts from a rebuilt surface, 0.76 eV below the prepared one in r²SCAN+rVV10, in which the Hf atom has already come out onto the surface, 3.2 Å from its site, and has 5 Cl and 1 O as neighbours. Some O and Cl have also changed sites. Around the vacancy, 1 of the surface's own O has changed site. That state's energy includes this, on which the methods can differ much. Its own record lists a doubt.", "r²SCAN+rVV10": 2.26, "HSE06-D3(BJ)": 2.7, "rev-vdW-DF2": 1.96, "ωB97M-V": 2.43}, {"member": "I", "note": "[surface] + 2 HI → [vacancy] + HfCl₂I₂ + 2 HCl. It starts from a rebuilt surface, 0.76 eV below the prepared one in r²SCAN+rVV10, in which the Hf atom has already come out onto the surface, 3.2 Å from its site, and has 5 Cl and 1 O as neighbours. Some O and Cl have also changed sites. Around the vacancy, 1 of the surface's own O has changed site. That state's energy includes this, on which the methods can differ much. Its own record lists a doubt.", "r²SCAN+rVV10": 2.55, "HSE06-D3(BJ)": 2.7, "rev-vdW-DF2": 2.15, "ωB97M-V": 2.82}, {"member": "Me₂amd", "note": "[surface] + 2 H(Me₂amd) → [vacancy] + HfCl₂(Me₂amd)₂ + 2 HCl. It starts from a rebuilt surface, 0.76 eV below the prepared one in r²SCAN+rVV10, in which the Hf atom has already come out onto the surface, 3.2 Å from its site, and has 5 Cl and 1 O as neighbours. Some O and Cl have also changed sites. Around the vacancy, 1 of the surface's own O has changed site. That state's energy includes this, on which the methods can differ much. Its own record lists a doubt.", "r²SCAN+rVV10": 2.35, "HSE06-D3(BJ)": 2.6, "rev-vdW-DF2": 1.97, "ωB97M-V": 2.45}, {"member": "NH₂", "note": "[surface] + 2 NH₃ → [vacancy] + HfCl₂(NH₂)₂ + 2 HCl. It starts from a rebuilt surface, 0.76 eV below the prepared one in r²SCAN+rVV10, in which the Hf atom has already come out onto the surface, 3.2 Å from its site, and has 5 Cl and 1 O as neighbours. Some O and Cl have also changed sites. Around the vacancy, 1 of the surface's own O has changed site. That state's energy includes this, on which the methods can differ much. Its own record lists a doubt.", "r²SCAN+rVV10": 4.2, "HSE06-D3(BJ)": 4.43, "rev-vdW-DF2": 3.68, "RPBE": 1.9, "ωB97M-V": 4.33}, {"member": "NMe₂", "note": "[surface] + 2 HNMe₂ → [vacancy] + HfCl₂(NMe₂)₂ + 2 HCl. It starts from a rebuilt surface, 0.76 eV below the prepared one in r²SCAN+rVV10, in which the Hf atom has already come out onto the surface, 3.2 Å from its site, and has 5 Cl and 1 O as neighbours. Some O and Cl have also changed sites. Around the vacancy, 1 of the surface's own O has changed site. That state's energy includes this, on which the methods can differ much. Its own record lists a doubt.", "r²SCAN+rVV10": 3.91, "HSE06-D3(BJ)": 4.17, "rev-vdW-DF2": 3.37, "RPBE": 1.84, "ωB97M-V": 4.13}, {"member": "OCH₃", "note": "[surface] + 2 CH₃OH → [vacancy] + HfCl₂(OCH₃)₂ + 2 HCl. It starts from a rebuilt surface, 0.76 eV below the prepared one in r²SCAN+rVV10, in which the Hf atom has already come out onto the surface, 3.2 Å from its site, and has 5 Cl and 1 O as neighbours. Some O and Cl have also changed sites. Around the vacancy, 1 of the surface's own O has changed site. That state's energy includes this, on which the methods can differ much. Its own record lists a doubt.", "r²SCAN+rVV10": 2.52, "HSE06-D3(BJ)": 2.83, "rev-vdW-DF2": 2.02, "ωB97M-V": 2.71}, {"member": "OH", "note": "[surface] + 2 H₂O → [vacancy] + HfCl₂(OH)₂ + 2 HCl. It starts from a rebuilt surface, 0.76 eV below the prepared one in r²SCAN+rVV10, in which the Hf atom has already come out onto the surface, 3.2 Å from its site, and has 5 Cl and 1 O as neighbours. Some O and Cl have also changed sites. Around the vacancy, 1 of the surface's own O has changed site. That state's energy includes this, on which the methods can differ much. Its own record lists a doubt.", "r²SCAN+rVV10": 2.83, "HSE06-D3(BJ)": 3.15, "rev-vdW-DF2": 2.35, "ωB97M-V": 2.98}, {"member": "OiPr", "note": "[surface] + 2 iPrOH → [vacancy] + HfCl₂(OiPr)₂ + 2 HCl. It starts from a rebuilt surface, 0.76 eV below the prepared one in r²SCAN+rVV10, in which the Hf atom has already come out onto the surface, 3.2 Å from its site, and has 5 Cl and 1 O as neighbours. Some O and Cl have also changed sites. Around the vacancy, 1 of the surface's own O has changed site. That state's energy includes this, on which the methods can differ much. Its own record lists a doubt.", "r²SCAN+rVV10": 2.45, "HSE06-D3(BJ)": 2.72, "rev-vdW-DF2": 1.95, "ωB97M-V": 2.62}, {"member": "SCH₃", "note": "[surface] + 2 CH₃SH → [vacancy] + HfCl₂(SCH₃)₂ + 2 HCl. It starts from a rebuilt surface, 0.76 eV below the prepared one in r²SCAN+rVV10, in which the Hf atom has already come out onto the surface, 3.2 Å from its site, and has 5 Cl and 1 O as neighbours. Some O and Cl have also changed sites. Around the vacancy, 1 of the surface's own O has changed site. That state's energy includes this, on which the methods can differ much. Its own record lists a doubt.", "r²SCAN+rVV10": 3.63, "HSE06-D3(BJ)": 3.84, "rev-vdW-DF2": 3.16, "ωB97M-V": 3.92}, {"member": "acac", "note": "[surface] + 2 Hacac → [vacancy] + HfCl₂(acac)₂ + 2 HCl. It starts from a rebuilt surface, 0.76 eV below the prepared one in r²SCAN+rVV10, in which the Hf atom has already come out onto the surface, 3.2 Å from its site, and has 5 Cl and 1 O as neighbours. Some O and Cl have also changed sites. Around the vacancy, 1 of the surface's own O has changed site. That state's energy includes this, on which the methods can differ much. Its own record lists a doubt.", "r²SCAN+rVV10": 1.28, "HSE06-D3(BJ)": 1.68, "rev-vdW-DF2": 1.05, "ωB97M-V": 1.33}, {"member": "acnac", "note": "[surface] + 2 Hacnac → [vacancy] + HfCl₂(acnac)₂ + 2 HCl. It starts from a rebuilt surface, 0.76 eV below the prepared one in r²SCAN+rVV10, in which the Hf atom has already come out onto the surface, 3.2 Å from its site, and has 5 Cl and 1 O as neighbours. Some O and Cl have also changed sites. Around the vacancy, 1 of the surface's own O has changed site. That state's energy includes this, on which the methods can differ much. Its own record lists a doubt.", "r²SCAN+rVV10": 1.57, "HSE06-D3(BJ)": 1.91, "rev-vdW-DF2": 1.31, "RPBE": 0.05, "ωB97M-V": 1.64}, {"member": "dmae", "note": "[surface] + 2 Hdmae → [vacancy] + HfCl₂(dmae)₂ + 2 HCl. It starts from a rebuilt surface, 0.76 eV below the prepared one in r²SCAN+rVV10, in which the Hf atom has already come out onto the surface, 3.2 Å from its site, and has 5 Cl and 1 O as neighbours. Some O and Cl have also changed sites. Around the vacancy, 1 of the surface's own O has changed site. That state's energy includes this, on which the methods can differ much. Its own record lists a doubt.", "r²SCAN+rVV10": 1.46, "HSE06-D3(BJ)": 1.9, "rev-vdW-DF2": 1.16, "RPBE": 0.3, "ωB97M-V": 1.56}, {"member": "hfac", "note": "[surface] + 2 Hhfac → [vacancy] + HfCl₂(hfac)₂ + 2 HCl. It starts from a rebuilt surface, 0.76 eV below the prepared one in r²SCAN+rVV10, in which the Hf atom has already come out onto the surface, 3.2 Å from its site, and has 5 Cl and 1 O as neighbours. Some O and Cl have also changed sites. Around the vacancy, 1 of the surface's own O has changed site. That state's energy includes this, on which the methods can differ much. Its own record lists a doubt.", "r²SCAN+rVV10": 1.42, "HSE06-D3(BJ)": 1.87, "rev-vdW-DF2": 1.17, "RPBE": 0.0, "ωB97M-V": 1.55}, {"member": "tfac", "note": "[surface] + 2 Htfac → [vacancy] + HfCl₂(tfac)₂ + 2 HCl. It starts from a rebuilt surface, 0.76 eV below the prepared one in r²SCAN+rVV10, in which the Hf atom has already come out onto the surface, 3.2 Å from its site, and has 5 Cl and 1 O as neighbours. Some O and Cl have also changed sites. Around the vacancy, 1 of the surface's own O has changed site. That state's energy includes this, on which the methods can differ much. Its own record lists a doubt.", "r²SCAN+rVV10": 1.36, "HSE06-D3(BJ)": 1.8, "rev-vdW-DF2": 1.13, "RPBE": -0.04, "ωB97M-V": 1.43}]}]}